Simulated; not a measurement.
{"formula": "Ag6TaNbTe8", "space_group": "P-4m2", "property": "spin–orbit splittings at the band edges", "method": {"name": "r²SCAN with spin–orbit coupling", "program": "dft", "known_error": "In our tests on 11 semiconductors with no atom heavier than tellurium, r²SCAN's split-off energies were typically 5% under the measured ones (in Carrier and Wei, arXiv:cond-mat/0403409), while its gaps are usually too narrow, and its spin splittings have had only one test against measurement (Sakano et al., arXiv:1205.3005)."}, "notes": ["The bands, and so the gap, were made self-consistent with spin–orbit coupling, with no atom moved.", "Coordinates of k are in the reciprocal axes of the conventional cell.", "The remaining notes are on the crystal's structure and ground state.", "r²SCAN+rVV10 puts Cu's and Ag's filled d levels too high, so such a compound's gap is typically 0.6 to 1.1 eV too narrow, and can close."], "values": {"r²SCAN_gap_without_the_coupling_eV": 1.24, "r²SCAN_gap_with_the_coupling_eV": 1.14, "valence_top_at": "near k = (0.02, 0, 0.5)", "conduction_bottom_at": "M", "valence_spin_splitting_meV": 3, "conduction_spin_splitting_meV": 0, "conduction_spin_splitting_coefficient_α_eV_Å": "under 0.05"}, "structure": {"cell": {"a": 8.978, "c": 6.342}, "sites": [["Ag", "1a", 0, 0, 0], ["Ag", "1b", 0.5, 0.5, 0], ["Ag", "4i", 0.2494, 0.2494, 0.5], ["Ta", "1c", 0.5, 0.5, 0.5], ["Nb", "1d", 0, 0, 0.5], ["Te", "4j", 0.2461, 0, 0.2536], ["Te", "4k", 0.2545, 0.5, 0.2548]], "relaxed_in": "r²SCAN+rVV10", "starting_structure": "a guess, made by putting other elements into another crystal's structure, and relaxing or resizing it with learned potentials"}, "ground_state": {"method": "r²SCAN+rVV10", "program": "dft", "energy_above_hull_meV_per_atom": 6, "magnetic_order": "none"}, "notes_on_the_results": {"notes": ["Without the coupling, the valence edge at Z has three levels within 2.7 meV. With it, the second pair of levels there lies 1.5 meV lower than the first, and the third 301 meV lower. The closest fit to one threefold level has a split-off energy of 300 meV. That doesn't count as a value, since without the coupling another level lies 598 meV lower, and the coupling here may be strong enough to mingle the two.", "Without the coupling, the conduction edge isn't a threefold level that lies clear of the other bands, so it gets no split-off energy.", "Spins at the valence edge: the band's two branches lie 2.9 meV apart. The edge lies 0.015 Å⁻¹ from Z, where time reversal makes them meet, and under 1 meV higher than the band there. At Z the level is fourfold, or nearly, so no one linear coefficient describes it. In the directions that were tried, a step of 0.004 Å⁻¹ parts the two levels nearest the gap as an α of up to 0.14 eV Å would, which doesn't count.", "Spins at the conduction edge: the band's two branches lie within 1 meV of each other. Near M they have no splitting that is linear in k, or one with a coefficient under 0.05 eV Å. The fit gives about 0.033, which is too small to be resolved here."]}, "run_times": {"this_property": ["r²SCAN single point, 2 runs (16 atoms): 21 s (24 k-points) and 39 s (72 k-points) on 4 vCPUs (AMD EPYC).", "r²SCAN single point with band energies, 2 runs (16 atoms, 24 k-points): 17 s (bands at 32 k-points) and 20 s (bands at 59 k-points) on 16 vCPUs (AMD EPYC).", "r²SCAN+SOC single point with band energies (16 atoms, 24 k-points, with a search for the band edges over many further k-points): 2.1 min on 16 vCPUs (AMD EPYC).", "Together these used 47 vCPU-minutes."]}}